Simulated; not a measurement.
{"material": "monolayer GaS on RuO₂(110)", "family": "contacts to monolayer semiconductors", "design": {"channel": "GaS", "contact": "RuO2", "face": null}, "system": "monolayer GaS on RuO₂(110)", "channel": "GaS", "contact": "RuO₂", "contact_structure": "rutile", "contact_face": "(110)", "method": "One unstrained sheet on a slab of the contact, relaxed in r²SCAN+rVV10 by our DFT code, with 0.1 eV of Gaussian smearing, from a structure that the learned potential PET-MAD had chosen and relaxed. The free sheet's HSE06 band edges, with spin–orbit shifts from r²SCAN in VASP, are placed by the electrostatic potential at the sheet's innermost atoms. The values are the cells' weighted mean.", "check_against_measurements": {"summary": "Against published spectra of 18 monolayers on clean conductors (such as those of Bruix et al.), hole barriers were 0.20 eV off (root mean square, and 0.64 at worst), and the change from one channel to another 0.13 eV off, while three monolayer transistors' electron barriers (Xing et al. and Liu et al.) were 0.16 to 0.63 eV under the calculated ones. The change from one contact to another is much less sure: in those spectra it was 0.23 eV off, no better than predicting no change (0.20), and in devices, mostly of thicker flakes that were calculated as one sheet, it was 0.34 eV off against 0.42, a gain that rests on one laboratory's series, with only 5 of 14 large calculated changes measured at half their size or more. One more measured contact gave no result, as its relaxation didn't settle. A later comparison, with one spectrum each of MoSSe, WSSe, PtTe₂, phosphorene, arsenene and PbI₂ (such as that of Sakano et al.), was worse: their hole barriers were 0.38 eV off (0.73 for phosphorene), and a change of channel 0.41 eV, against 0.73 for predicting none. Beyond those, only the dichalcogenides of Mo and W, PtSe₂, InSe and GaSe were compared. The other properties, the metallic compounds and most of the other contacts weren't.", "properties": {"electron barrier": {"bar": "missed, with an error of 0.23 eV in a change of contact in spectra, against 0.20 for predicting no change, though it met the bar in devices and, over all the spectra, for a change of channel", "least_change_taken_as_resolved": "0.45 eV"}, "hole barrier": {"bar": "missed, with an error of 0.23 eV in a change of contact in spectra, against 0.20 for predicting no change, though it met the bar in devices and, over all the spectra, for a change of channel", "least_change_taken_as_resolved": "0.45 eV"}}, "failed": {"a barrier's change between two contacts, against spectra": "an error in a change of 0.23 eV, against a bar of 0.40 and 0.20 for predicting no change, though it beat that against devices"}}, "limits": "This is an ideal, clean and static contact to an undoped sheet, unlike a metal that is evaporated straight onto one. The free sheet's edges are moved rigidly, which leaves out the contact's screening of the gap and the mixing of their states. Barriers read from transistors can be far lower. Only pure Fe, Co and Ni have spin, and no charge density wave is looked for, though a contact's free top layer can relax into one. The sheet can shift one thin slab's work function by up to about 0.3 eV.", "definitions": "The electron barrier is the sheet's conduction edge less the Fermi level, and the hole barrier the Fermi level less its valence edge. The spacing is between the two facing planes of atoms. The work of separation parts the two without letting either relax.", "free_sheet": {"structure": "GaSe type", "lattice_A": [3.576, 3.576], "ionisation_energy_eV": 6.808, "electron_affinity_eV": 3.534}, "values": {"electron_barrier_eV": 1.867, "hole_barrier_eV": 1.407, "work_function_of_slab_underside_eV": 5.482, "vacuum_level_change_on_adding_sheet_eV": -0.079, "rigid_work_of_separation_J_per_m2": 0.345, "spacing_between_outer_planes_A": 2.425}, "cells": [{"contact_thickness": "9 planes", "contact_strains": [-0.0026, -0.0091], "area_A2": 77.52, "weight": 0.5, "values": {"electron_barrier_eV": 1.875, "hole_barrier_eV": 1.399, "work_function_of_slab_underside_eV": 5.486, "vacuum_level_change_on_adding_sheet_eV": -0.075, "rigid_work_of_separation_J_per_m2": 0.344, "spacing_between_outer_planes_A": 2.421}, "largest_force_eV_per_A": 0.026, "structure_from_learned_potential": {"cell_A": [[0.0, 6.194, 0.0], [-12.516, -3.097, 0.0], [0.0, 0.0, 29.697]], "symbols": ["Ga", "Ga", "S", "S", "Ga", "Ga", "S", "S", "Ga", "Ga", "S", "S", "Ga", "Ga", "S", "S", "Ga", "Ga", "S", "S", "Ga", "Ga", "S", "S", "Ga", "Ga", "S", "S", "O", "O", "O", "O", "O", "O", "O", "O", "O", "O", "O", "O", "Ru", "Ru", "Ru", "Ru", "Ru", "Ru", "Ru", "Ru", "O", "O", "O", "O", "O", "O", "O", "O", "O", "O", "O", "O", "O", "O", "O", "O", "Ru", "Ru", "Ru", "Ru", "Ru", "Ru", "Ru", "Ru", "O", "O", "O", "O", "O", "O", "O", "O", "O", "O", "O", "O", "O", "O", "O", "O", "Ru", "Ru", "Ru", "Ru", "Ru", "Ru", "Ru", "Ru", "O", "O", "O", "O"], "positions_A": [[-12.964, 2.549, 21.576], [-12.962, 2.547, 19.13], [-12.956, 4.638, 22.629], [-12.981, 4.632, 18.142], [-9.383, 2.59, 21.574], [-9.388, 2.577, 19.122], [-9.383, 4.639, 22.679], [-9.389, 4.634, 18.004], [-11.15, 5.669, 21.569], [-11.163, 5.672, 19.122], [-11.163, 7.735, 22.656], [-11.164, 7.73, 18.052], [-5.802, 2.549, 21.572], [-5.814, 2.546, 19.126], [-5.812, 4.637, 22.624], [-5.794, 4.633, 18.141], [-7.617, 5.67, 21.566], [-7.614, 5.673, 19.119], [-7.604, 7.734, 22.654], [-7.614, 7.731, 18.049], [-2.252, 2.586, 21.599], [-2.258, 2.579, 19.152], [-2.229, 4.641, 22.697], [-2.241, 4.627, 18.037], [-3.997, 5.683, 21.597], [-4.001, 5.676, 19.15], [-4.024, 7.738, 22.695], [-4.019, 7.725, 18.036], [-0.009, -0.008, 15.649], [-6.26, 0.002, 15.649], [-0.003, 3.099, 15.649], [-6.254, 3.089, 15.649], [-1.946, 4.644, 14.52], [-8.201, -1.551, 14.524], [-1.946, 1.549, 14.533], [-8.204, 1.546, 14.532], [-10.579, 1.546, 14.534], [-4.322, 4.645, 14.534], [-10.581, -1.552, 14.526], [-4.322, 1.546, 14.521], [-0.006, 4.643, 14.54], [-6.26, -1.551, 14.536], [-0.007, 1.546, 14.535], [-6.261, 1.546, 14.539], [-3.133, -0.002, 14.391], [-9.392, -0.004, 14.396], [-3.133, 3.095, 14.391], [-9.392, 3.094, 14.398], [0.0, 0.0, 13.244], [-6.258, 0.0, 13.244], [0.0, 3.097, 13.244], [-6.258, 3.097, 13.244], [-9.387, 3.097, 12.522], [-3.129, 0.0, 12.522], [-9.387, 0.0, 12.522], [-3.129, 3.097, 12.522], [-11.298, 1.548, 11.298], [-5.04, 4.645, 11.298], [-11.298, -1.548, 11.298], [-5.04, 1.548, 11.298], [-7.476, 1.548, 11.298], [-1.218, 4.645, 11.298], [-7.476, -1.548, 11.298], [-1.218, 1.548, 11.298], [-9.387, 1.548, 11.296], [-3.129, 4.645, 11.296], [-9.387, -1.548, 11.296], [-3.129, 1.548, 11.296], [0.0, 0.0, 11.296], [-6.258, 0.0, 11.296], [0.0, 3.097, 11.296], [-6.258, 3.097, 11.296], [-9.387, 3.097, 10.036], [-3.129, 0.0, 10.036], [-9.387, 0.0, 10.036], [-3.129, 3.097, 10.036], [-6.258, 3.097, 9.383], [0.0, 0.0, 9.383], [-6.258, 0.0, 9.383], [0.0, 3.097, 9.383], [-8.169, 1.548, 8.053], [-1.911, 4.645, 8.053], [-8.169, -1.548, 8.053], [-1.911, 1.548, 8.053], [-4.347, 1.548, 8.053], [-10.604, 1.548, 8.053], [-4.347, 4.645, 8.053], [-10.604, -1.548, 8.053], [-6.258, 1.548, 8.121], [0.0, 4.645, 8.121], [-6.258, -1.548, 8.121], [0.0, 1.548, 8.121], [-9.387, 3.097, 8.121], [-3.129, 0.0, 8.121], [-9.387, 0.0, 8.121], [-3.129, 3.097, 8.121], [-6.258, 3.097, 7.0], [0.0, 0.0, 7.0], [-6.258, 0.0, 7.0], [0.0, 3.097, 7.0]]}, "structure_after_dft": {"cell_A": [[0.0, 6.194, 0.0], [-12.516, -3.097, 0.0], [0.0, 0.0, 29.697]], "symbols": ["Ga", "Ga", "S", "S", "Ga", "Ga", "S", "S", "Ga", "Ga", "S", "S", "Ga", "Ga", "S", "S", "Ga", "Ga", "S", "S", "Ga", "Ga", "S", "S", "Ga", "Ga", "S", "S", "O", "O", "O", "O", "O", "O", "O", "O", "O", "O", "O", "O", "Ru", "Ru", "Ru", "Ru", "Ru", "Ru", "Ru", "Ru", "O", "O", "O", "O", "O", "O", "O", "O", "O", "O", "O", "O", "O", "O", "O", "O", "Ru", "Ru", "Ru", "Ru", "Ru", "Ru", "Ru", "Ru", "O", "O", "O", "O", "O", "O", "O", "O", "O", "O", "O", "O", "O", "O", "O", "O", "Ru", "Ru", "Ru", "Ru", "Ru", "Ru", "Ru", "Ru", "O", "O", "O", "O"], "positions_A": [[-12.971, 2.538, 21.548], [-12.966, 2.544, 19.109], [-12.963, 4.625, 22.59], [-12.98, 4.635, 18.128], [-9.386, 2.585, 21.575], [-9.387, 2.578, 19.138], [-9.386, 4.632, 22.672], [-9.387, 4.624, 17.996], [-11.15, 5.66, 21.556], [-11.157, 5.666, 19.119], [-11.173, 7.725, 22.63], [-11.153, 7.729, 18.055], [-5.802, 2.538, 21.548], [-5.807, 2.544, 19.109], [-5.81, 4.625, 22.59], [-5.793, 4.635, 18.129], [-7.623, 5.659, 21.556], [-7.616, 5.666, 19.118], [-7.6, 7.725, 22.63], [-7.62, 7.729, 18.055], [-2.26, 2.582, 21.576], [-2.262, 2.582, 19.14], [-2.231, 4.632, 22.669], [-2.246, 4.627, 18.012], [-3.997, 5.679, 21.576], [-3.995, 5.679, 19.14], [-4.026, 7.729, 22.669], [-4.011, 7.724, 18.011], [0.005, -0.003, 15.631], [-6.256, 0.004, 15.637], [0.003, 3.101, 15.636], [-6.258, 3.094, 15.63], [-1.934, 4.646, 14.492], [-8.192, -1.547, 14.492], [-1.934, 1.55, 14.504], [-8.192, 1.549, 14.502], [-10.584, 1.55, 14.5], [-4.326, 4.647, 14.502], [-10.584, -1.547, 14.491], [-4.326, 1.55, 14.49], [-0.004, 4.645, 14.54], [-6.261, -1.547, 14.536], [0.0, 1.55, 14.536], [-6.257, 1.548, 14.54], [-3.13, 0.001, 14.384], [-9.388, 0.0, 14.383], [-3.131, 3.098, 14.384], [-9.388, 3.099, 14.384], [0.0, 0.0, 13.232], [-6.258, 0.0, 13.232], [0.0, 3.097, 13.232], [-6.258, 3.097, 13.232], [-9.387, 3.097, 12.517], [-3.129, 0.0, 12.517], [-9.387, 0.0, 12.517], [-3.129, 3.097, 12.517], [-11.298, 1.548, 11.301], [-5.04, 4.645, 11.301], [-11.298, -1.548, 11.301], [-5.04, 1.548, 11.301], [-7.476, 1.548, 11.301], [-1.218, 4.645, 11.301], [-7.476, -1.548, 11.301], [-1.218, 1.548, 11.301], [-9.387, 1.548, 11.299], [-3.129, 4.645, 11.299], [-9.387, -1.548, 11.299], [-3.129, 1.548, 11.299], [0.0, 0.0, 11.299], [-6.258, 0.0, 11.299], [0.0, 3.097, 11.299], [-6.258, 3.097, 11.299], [-9.387, 3.097, 10.044], [-3.129, 0.0, 10.044], [-9.387, 0.0, 10.044], [-3.129, 3.097, 10.044], [-6.258, 3.097, 9.408], [0.0, 0.0, 9.408], [-6.258, 0.0, 9.408], [0.0, 3.097, 9.408], [-8.169, 1.548, 8.075], [-1.911, 4.645, 8.075], [-8.169, -1.548, 8.075], [-1.911, 1.548, 8.075], [-4.347, 1.548, 8.075], [-10.604, 1.548, 8.075], [-4.347, 4.645, 8.075], [-10.604, -1.548, 8.075], [-6.258, 1.548, 8.14], [0.0, 4.645, 8.14], [-6.258, -1.548, 8.14], [0.0, 1.548, 8.14], [-9.387, 3.097, 8.14], [-3.129, 0.0, 8.14], [-9.387, 0.0, 8.14], [-3.129, 3.097, 8.14], [-6.258, 3.097, 7.034], [0.0, 0.0, 7.034], [-6.258, 0.0, 7.034], [0.0, 3.097, 7.034]]}}, {"contact_thickness": "12 planes", "contact_strains": [-0.0026, -0.0091], "area_A2": 77.52, "weight": 0.5, "values": {"electron_barrier_eV": 1.859, "hole_barrier_eV": 1.415, "work_function_of_slab_underside_eV": 5.479, "vacuum_level_change_on_adding_sheet_eV": -0.084, "rigid_work_of_separation_J_per_m2": 0.347, "spacing_between_outer_planes_A": 2.429}, "largest_force_eV_per_A": 0.014, "structure_from_learned_potential": {"cell_A": [[0.0, 6.194, 0.0], [-12.516, -3.097, 0.0], [0.0, 0.0, 32.865]], "symbols": ["Ga", "Ga", "S", "S", "Ga", "Ga", "S", "S", "Ga", "Ga", "S", "S", "Ga", "Ga", "S", "S", "Ga", "Ga", "S", "S", "Ga", "Ga", "S", "S", "Ga", "Ga", "S", "S", "O", "O", "O", "O", "O", "O", "O", "O", "O", "O", "O", "O", "Ru", "Ru", "Ru", "Ru", "Ru", "Ru", "Ru", "Ru", "O", "O", "O", "O", "O", "O", "O", "O", "O", "O", "O", "O", "O", "O", "O", "O", "Ru", "Ru", "Ru", "Ru", "Ru", "Ru", "Ru", "Ru", "O", "O", "O", "O", "O", "O", "O", "O", "O", "O", "O", "O", "O", "O", "O", "O", "Ru", "Ru", "Ru", "Ru", "Ru", "Ru", "Ru", "Ru", "O", "O", "O", "O", "O", "O", "O", "O", "O", "O", "O", "O", "O", "O", "O", "O", "Ru", "Ru", "Ru", "Ru", "Ru", "Ru", "Ru", "Ru", "O", "O", "O", "O"], "positions_A": [[-11.126, 5.655, 24.748], [-11.137, 5.672, 22.303], [-11.144, 7.72, 25.835], [-11.134, 7.728, 21.227], [-7.594, 5.654, 24.747], [-7.59, 5.671, 22.302], [-7.578, 7.72, 25.833], [-7.596, 7.728, 21.23], [-9.361, 8.766, 24.759], [-9.364, 8.767, 22.306], [-9.361, 10.817, 25.861], [-9.365, 10.823, 21.188], [-3.971, 5.67, 24.764], [-3.974, 5.679, 22.318], [-4.0, 7.723, 25.864], [-3.996, 7.726, 21.199], [-5.779, 8.725, 24.741], [-5.791, 8.738, 22.296], [-5.783, 10.814, 25.794], [-5.772, 10.827, 21.318], [-0.425, 5.628, 24.741], [-0.421, 5.64, 22.295], [-0.422, 7.717, 25.793], [-0.439, 7.73, 21.32], [-2.234, 8.767, 24.764], [-2.237, 8.775, 22.318], [-2.206, 10.82, 25.864], [-2.218, 10.822, 21.2], [-0.004, -0.007, 18.826], [-6.26, 0.004, 18.824], [-0.003, 3.102, 18.824], [-6.258, 3.09, 18.826], [-1.944, 4.644, 17.695], [-8.2, -1.55, 17.699], [-1.945, 1.547, 17.709], [-8.203, 1.547, 17.707], [-10.577, 1.546, 17.708], [-4.32, 4.643, 17.711], [-10.58, -1.551, 17.702], [-4.32, 1.546, 17.696], [-0.005, 4.644, 17.714], [-6.262, -1.551, 17.711], [-0.005, 1.546, 17.71], [-6.262, 1.547, 17.713], [-3.133, -0.002, 17.567], [-9.39, -0.003, 17.571], [-3.133, 3.095, 17.567], [-9.39, 3.096, 17.57], [0.0, 0.0, 16.417], [-6.258, 0.0, 16.417], [0.0, 3.097, 16.417], [-6.258, 3.097, 16.417], [-9.387, 3.097, 15.697], [-3.129, 0.0, 15.697], [-9.387, 0.0, 15.697], [-3.129, 3.097, 15.697], [-11.298, 1.548, 14.47], [-5.04, 4.645, 14.47], [-11.298, -1.548, 14.47], [-5.04, 1.548, 14.47], [-7.476, 1.548, 14.47], [-1.218, 4.645, 14.47], [-7.476, -1.548, 14.47], [-1.218, 1.548, 14.47], [-9.387, 1.548, 14.475], [-3.129, 4.645, 14.475], [-9.387, -1.548, 14.475], [-3.129, 1.548, 14.475], [0.0, 0.0, 14.475], [-6.258, 0.0, 14.475], [0.0, 3.097, 14.475], [-6.258, 3.097, 14.475], [-9.387, 3.097, 13.238], [-3.129, 0.0, 13.238], [-9.387, 0.0, 13.238], [-3.129, 3.097, 13.238], [-6.258, 3.097, 12.53], [0.0, 0.0, 12.53], [-6.258, 0.0, 12.53], [0.0, 3.097, 12.53], [-8.169, 1.548, 11.3], [-1.911, 4.645, 11.3], [-8.169, -1.548, 11.3], [-1.911, 1.548, 11.3], [-4.347, 1.548, 11.3], [-10.604, 1.548, 11.3], [-4.347, 4.645, 11.3], [-10.604, -1.548, 11.3], [-6.258, 1.548, 11.292], [0.0, 4.645, 11.292], [-6.258, -1.548, 11.292], [0.0, 1.548, 11.292], [-9.387, 3.097, 11.292], [-3.129, 0.0, 11.292], [-9.387, 0.0, 11.292], [-3.129, 3.097, 11.292], [-6.258, 3.097, 10.04], [0.0, 0.0, 10.04], [-6.258, 0.0, 10.04], [0.0, 3.097, 10.04], [-3.129, 3.097, 9.382], [-9.387, 3.097, 9.382], [-3.129, 0.0, 9.382], [-9.387, 0.0, 9.382], [-5.04, 1.548, 8.054], [-11.298, 1.548, 8.054], [-5.04, 4.645, 8.054], [-11.298, -1.548, 8.054], [-1.218, 1.548, 8.054], [-7.476, 1.548, 8.054], [-1.218, 4.645, 8.054], [-7.476, -1.548, 8.054], [-3.129, 1.548, 8.123], [-9.387, 1.548, 8.123], [-3.129, 4.645, 8.123], [-9.387, -1.548, 8.123], [-6.258, 3.097, 8.123], [0.0, 0.0, 8.123], [-6.258, 0.0, 8.123], [0.0, 3.097, 8.123], [-3.129, 3.097, 7.0], [-9.387, 3.097, 7.0], [-3.129, 0.0, 7.0], [-9.387, 0.0, 7.0]]}, "structure_after_dft": {"cell_A": [[0.0, 6.194, 0.0], [-12.516, -3.097, 0.0], [0.0, 0.0, 32.865]], "symbols": ["Ga", "Ga", "S", "S", "Ga", "Ga", "S", "S", "Ga", "Ga", "S", "S", "Ga", "Ga", "S", "S", "Ga", "Ga", "S", "S", "Ga", "Ga", "S", "S", "Ga", "Ga", "S", "S", "O", "O", "O", "O", "O", "O", "O", "O", "O", "O", "O", "O", "Ru", "Ru", "Ru", "Ru", "Ru", "Ru", "Ru", "Ru", "O", "O", "O", "O", "O", "O", "O", "O", "O", "O", "O", "O", "O", "O", "O", "O", "Ru", "Ru", "Ru", "Ru", "Ru", "Ru", "Ru", "Ru", "O", "O", "O", "O", "O", "O", "O", "O", "O", "O", "O", "O", "O", "O", "O", "O", "Ru", "Ru", "Ru", "Ru", "Ru", "Ru", "Ru", "Ru", "O", "O", "O", "O", "O", "O", "O", "O", "O", "O", "O", "O", "O", "O", "O", "O", "Ru", "Ru", "Ru", "Ru", "Ru", "Ru", "Ru", "Ru", "O", "O", "O", "O"], "positions_A": [[-11.125, 5.654, 24.729], [-11.131, 5.661, 22.292], [-11.148, 7.72, 25.804], [-11.129, 7.723, 21.225], [-7.597, 5.653, 24.728], [-7.591, 5.66, 22.29], [-7.575, 7.719, 25.801], [-7.594, 7.724, 21.228], [-9.362, 8.773, 24.746], [-9.363, 8.766, 22.309], [-9.361, 10.82, 25.844], [-9.362, 10.813, 21.168], [-3.973, 5.673, 24.749], [-3.971, 5.673, 22.313], [-4.001, 7.724, 25.842], [-3.987, 7.719, 21.184], [-5.777, 8.728, 24.721], [-5.782, 8.734, 22.282], [-5.785, 10.813, 25.764], [-5.768, 10.824, 21.298], [-0.43, 5.63, 24.721], [-0.425, 5.636, 22.282], [-0.422, 7.717, 25.763], [-0.438, 7.727, 21.301], [-2.235, 8.77, 24.748], [-2.237, 8.77, 22.312], [-2.206, 10.821, 25.841], [-2.221, 10.816, 21.186], [0.006, -0.003, 18.797], [-6.255, 0.003, 18.798], [0.004, 3.1, 18.798], [-6.257, 3.094, 18.798], [-1.936, 4.647, 17.662], [-8.194, -1.547, 17.663], [-1.936, 1.55, 17.674], [-8.194, 1.55, 17.673], [-10.582, 1.549, 17.67], [-4.325, 4.646, 17.672], [-10.583, -1.547, 17.661], [-4.325, 1.55, 17.66], [-0.004, 4.646, 17.705], [-6.262, -1.548, 17.703], [0.0, 1.549, 17.702], [-6.258, 1.549, 17.705], [-3.131, 0.001, 17.55], [-9.389, 0.0, 17.55], [-3.131, 3.098, 17.55], [-9.389, 3.099, 17.55], [0.0, 0.0, 16.396], [-6.258, 0.0, 16.396], [0.0, 3.097, 16.396], [-6.258, 3.097, 16.396], [-9.387, 3.097, 15.686], [-3.129, 0.0, 15.686], [-9.387, 0.0, 15.686], [-3.129, 3.097, 15.686], [-11.298, 1.548, 14.47], [-5.04, 4.645, 14.47], [-11.298, -1.548, 14.47], [-5.04, 1.548, 14.47], [-7.476, 1.548, 14.47], [-1.218, 4.645, 14.47], [-7.476, -1.548, 14.47], [-1.218, 1.548, 14.47], [-9.387, 1.548, 14.469], [-3.129, 4.645, 14.469], [-9.387, -1.548, 14.469], [-3.129, 1.548, 14.469], [0.0, 0.0, 14.469], [-6.258, 0.0, 14.469], [0.0, 3.097, 14.469], [-6.258, 3.097, 14.469], [-9.387, 3.097, 13.233], [-3.129, 0.0, 13.233], [-9.387, 0.0, 13.233], [-3.129, 3.097, 13.233], [-6.258, 3.097, 12.534], [0.0, 0.0, 12.534], [-6.258, 0.0, 12.534], [0.0, 3.097, 12.534], [-8.169, 1.548, 11.298], [-1.911, 4.645, 11.298], [-8.169, -1.548, 11.298], [-1.911, 1.548, 11.298], [-4.347, 1.548, 11.298], [-10.604, 1.548, 11.298], [-4.347, 4.645, 11.298], [-10.604, -1.548, 11.298], [-6.258, 1.548, 11.296], [0.0, 4.645, 11.296], [-6.258, -1.548, 11.296], [0.0, 1.548, 11.296], [-9.387, 3.097, 11.296], [-3.129, 0.0, 11.296], [-9.387, 0.0, 11.296], [-3.129, 3.097, 11.296], [-6.258, 3.097, 10.043], [0.0, 0.0, 10.043], [-6.258, 0.0, 10.043], [0.0, 3.097, 10.043], [-3.129, 3.097, 9.405], [-9.387, 3.097, 9.405], [-3.129, 0.0, 9.405], [-9.387, 0.0, 9.405], [-5.04, 1.548, 8.071], [-11.298, 1.548, 8.071], [-5.04, 4.645, 8.071], [-11.298, -1.548, 8.071], [-1.218, 1.548, 8.071], [-7.476, 1.548, 8.071], [-1.218, 4.645, 8.071], [-7.476, -1.548, 8.071], [-3.129, 1.548, 8.14], [-9.387, 1.548, 8.14], [-3.129, 4.645, 8.14], [-9.387, -1.548, 8.14], [-6.258, 3.097, 8.14], [0.0, 0.0, 8.14], [-6.258, 0.0, 8.14], [0.0, 3.097, 8.14], [-3.129, 3.097, 7.035], [-9.387, 3.097, 7.035], [-3.129, 0.0, 7.035], [-9.387, 0.0, 7.035]]}}], "run_times": ["starting structure from the learned potential PET-MAD, 2 runs (100 to 124 atoms): 62 to 67 s each on 16 vCPUs (AMD EPYC).", "r²SCAN+rVV10 relaxation in our DFT code, 2 runs (100 to 124 atoms): 153 to 319 s each on 60 vCPUs (AMD EPYC).", "r²SCAN+rVV10 single point in our DFT code, 2 runs (100 to 124 atoms): 138 to 144 s each on 60 vCPUs (AMD EPYC).", "r²SCAN+rVV10 single points on the whole and its two parts in our DFT code, 2 runs (100 to 124 atoms): 116 to 176 s each on 60 vCPUs (AMD EPYC, Intel Xeon)."]}